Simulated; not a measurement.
{"formula": "MnPd4Ag", "space_group": "Pmmm", "property": "orbital make-up of the electronic states", "method": {"name": "r²SCAN, with Löwdin's projections of the states", "program": "our DFT code", "known_error": "In our tests on 61 crystals, our DFT code and VASP agreed within 0.05 eV on a centre and 1 point on a share nine times in ten, but another choice of orbitals often changes a share by 10 to 60% of itself, and typically moves a centre by 0.1 eV, or by 0.3 for an early metal's d and 0.7 for a metal's p."}, "notes": ["Our DFT code projects the states on free atoms' orbitals, made orthogonal by Löwdin's method, and our own script averages over energy, so counts and shares are approximate.", "A shell's centre is the mean energy of the middle 80% of its filled states, over all its element's atoms, and its marks are the means around their 10% and 90% points. Its count includes its share of the bonds, so a formally empty shell has one too.", "Energies are from the Fermi level, and states are counted down to −12 eV. A shell may have gaps between its marks, so its centre is a mean and needn't be a level. Weight in a distant band can pull a mark far out, and the centre too.", "Densities of states are of both spins, and are converged to about 5%, except beside narrow peaks and in dips. Those at the Fermi level are averaged over about 0.1 eV, so beside a steep edge they take in its tail.", "The rest of the states lies in shells that aren't named, such as most elements' outer s, or in no orbital, as between the atoms. Most metals' empty p shells aren't projected on, so their neighbours' counts and shares take in part of that weight.", "The remaining notes are on the crystal's structure and ground state.", "r²SCAN can give a metal moments that are too large, or that the real one lacks, and can choose the wrong order."], "values": {"filled_shells": {"Mn 3d": {"electrons_per_atom": 5.4, "centre_eV": -3.19, "lower_mark_eV": -4.6, "upper_mark_eV": -1.3}, "Pd 4d": {"electrons_per_atom": 9.4, "centre_eV": -2.36, "lower_mark_eV": -4.5, "upper_mark_eV": -0.5}, "Ag 4d": {"electrons_per_atom": 9.8, "centre_eV": -4.31, "lower_mark_eV": -5.4, "upper_mark_eV": -2.1}}, "states_at_the_fermi_level_per_eV_per_atom": 0.39, "mean_states_per_eV_per_atom_in_ranges_from_the_fermi_level": {"−1.5 to 0 eV": 1.49, "−0.3 to 0 eV": 0.87, "0 to 0.3 eV": 0.34, "0 to 1.5 eV": 0.32}, "shares_at_the_fermi_level_percent": {"Pd 4d": 70, "Mn 3d": 4, "Ag 4d": 2, "the rest": 24}, "states_at_the_fermi_level_per_eV_per_atom_of_its_element": {"Mn 3d": 0.099, "Pd 4d": 0.41, "Ag 4d": 0.053}}, "structure": {"cell": {"a": 2.812, "b": 3.873, "c": 8.418}, "sites": [["Mn", "1a", 0, 0, 0], ["Pd", "2q", 0, 0, 0.3265], ["Pd", "2t", 0.5, 0.5, 0.1601], ["Ag", "1h", 0.5, 0.5, 0.5]], "relaxed_in": "r²SCAN", "starting_structure": "a calculated one from the Alexandria database"}, "ground_state": {"method": "r²SCAN", "program": "our DFT code", "energy_above_hull_meV_per_atom": 37, "magnetic_order": "antiferromagnetic"}, "notes_on_the_results": {"notes": ["Within 1.5 eV of the Fermi level the density of states, per eV and atom and averaged over about 0.1 eV, is highest (1.91) at −0.45 eV. Within 1.5 eV of the Fermi level it is lowest (0.25) at +1.20 eV."]}, "run_times": {"this_property": ["Our DFT code, r²SCAN single point with density of states (12 atoms, 441 k-points, 2,448-point k-mesh for the density of states, spin-polarised): 2.4 min on 16 vCPUs (Intel Xeon)."]}}